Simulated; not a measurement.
{"formula": "Pu3Si2", "space_group": "P2_1/c", "property": "surface energy and work function", "of": {"face": "(1 0 -1)", "termination": "Pu, with Pu at 0.21 Å and 2 Si at 0.59 Å beneath it as cut"}, "method": {"name": "r²SCAN on a slab", "program": "dft", "known_error": "In our r²SCAN tests on four faces of Fe and Ni, work functions were 0.25 to 1.0 eV too low, and Fe's mean surface energy matched measurement; other magnets' are untested."}, "notes": ["The slab was started in the crystal's magnetic order, and no other was tried at the face.", "Its f electrons can settle in other orbitals than the crystal's, which isn't checked directly. In our tests that moved a metal's surface energy by about 0.1 J/m², and made an oxide's far too high.", "The surface stress is rough: in our test on one face of a metal, it went from 0.8 to 1.9 N/m with the mesh and the thickness.", "The moments are sizes, for each element's outermost atoms, however deep those lie. Each is within a sphere whose radius is about 0.4 of its atom's shortest bond, so a change in that bond at the face changes the value by that alone.", "The cut breaks 19.2 Pu–Pu (3.41 to 3.73 Å) and 19.2 Pu–Si (3.04 to 3.07 Å) bonds per nm², for the two new faces together.", "The slab is bare and stoichiometric. A learned potential (PET-OMat) chose its cut and starting positions, from which r²SCAN relaxed it. A reconstruction may have been missed, and no other thickness was tried.", "The values leave out spin–orbit coupling.", "The remaining notes are on the crystal's structure and ground state.", "The crystal's structure is within 0.1 Å of space group P4/mnc.", "A partly filled 5f shell has several states in r²SCAN, and a calculation can end in one that is up to 0.1 eV per atom above the lowest, with another gap and another ranking of the magnetic orders. In our tests, r²SCAN's volumes for metals with moments on plutonium ran from 6% too small to 10% too large. An order of the 5f electrons can distort a crystal far more here than it really does: in our tests it strained a cubic one by 3.5%.", "The ground state's moments on plutonium are the spins alone, without the orbital moments that spin–orbit coupling brings. The real moments on plutonium, and their order, may be quite different, and in many such metals they vanish.", "DFT can miss strong correlation in the 5f bands of plutonium, so the real states at the Fermi level may be quite different.", "r²SCAN can give a metal moments that are too large, or that the real one lacks, and can choose the wrong order."], "caution": "The crystal's structure or ground state is in some doubt; see the notes after the results.", "values": {"surface_energy_J_per_m2": 1.25, "work_function_eV": 3.04, "tensile_surface_stress_averaged_over_directions_N_per_m": 0.2, "outer_atoms_move_out_from_slab_middle_A": {"Pu": -0.22}, "moment_within_spheres_of_topmost_atoms_μB": {"Pu": 5.07}, "their_moment_within_spheres_in_the_crystal_μB": {"Pu": 4.95}}, "structure": {"cell": {"a": 7.543, "b": 7.534, "c": 11.178, "beta": 132.25}, "sites": [["Pu", "4e", 0.1605, 0.191, 0.4979], ["Pu", "4e", 0.2826, 0.0019, 0.2829], ["Pu", "4e", 0.3114, 0.6621, 0.5018], ["Si", "4e", 0.137, 0.1125, 0.7496], ["Si", "4e", 0.3626, 0.6136, 0.2499]], "relaxed_in": "r²SCAN", "starting_structure": "a calculated one from the Materials Project", "slab": {"atoms": 80, "thickness_A": 15.1, "surface_cell": {"a": 7.53, "b": 16.55, "gamma": 90.0}}}, "ground_state": {"method": "r²SCAN", "program": "dft", "energy_above_hull_meV_per_atom": 43, "magnetic_order": "ferromagnetic"}, "notes_on_the_results": {"notes": ["The remaining notes are on the crystal's structure and ground state.", "The crystal's relaxation began in space group P4/mbm with 10 atoms in the primitive cell, and didn't keep that symmetry.", "Spin–orbit coupling takes the ground state's density of states at the Fermi level from 1.07 to 1.34 per eV per atom. So large a change may come from a sharp peak, and is then unreliable."]}, "run_times": {"this_property": ["The learned potential PET-OMat, first guess at the structure, which DFT may not use (40 atoms): 10 s on 4 vCPUs (AMD EPYC).", "The learned potential PET-OMat, screening and relaxations of candidate slabs, 5 runs: from 44 s (at most 96 atoms, 1 face) to 2.4 min (at most 125 atoms, 5 faces) on 16 vCPUs (Intel Xeon), summing to 7.5 min.", "r²SCAN relaxation in a fixed cell, with its SCF unconverged (40 atoms, 20 k-points, spin-polarised, cell with vacuum, 3 steps): 69 min on 16 vCPUs (AMD EPYC).", "r²SCAN relaxation in a fixed cell, with its SCF unconverged, 4 runs (80 atoms, 15 k-points, spin-polarised, cell with vacuum): 60 min to 2.9 h each on 32 vCPUs, summing to 7.2 h.", "r²SCAN relaxation in a fixed cell, 2 runs (spin-polarised, cell with vacuum): 2.1 h (40 atoms, 20 k-points, 6 steps) and 5.1 h (80 atoms, 15 k-points, 4 steps) on 32 vCPUs.", "r²SCAN relaxation in a fixed cell (40 atoms, 20 k-points, spin-polarised, cell with vacuum, 4 steps): 34 min on 16 vCPUs (AMD EPYC).", "r²SCAN single point, 2 runs (40 atoms, 40 k-points, spin-polarised, cell with vacuum): 24 to 36 min each on 16 vCPUs (AMD EPYC).", "r²SCAN single point, 3 runs (spin-polarised): from 30 min (40 atoms, 240 k-points) to 6.3 h (80 atoms, 32 k-points, cell with vacuum) on 32 vCPUs, summing to 9.6 h.", "r²SCAN relaxation in a fixed cell, out of memory, 3 runs (80 atoms, 15 k-points, spin-polarised, cell with vacuum): 3 to 4 s each on 32 vCPUs, summing to 10 s.", "r²SCAN relaxation in a fixed cell, unfinished (80 atoms, 15 k-points, spin-polarised, cell with vacuum): 5.0 h on 32 vCPUs (Intel Xeon).", "r²SCAN single point, with its SCF unconverged, 2 runs (spin-polarised): 79 min (40 atoms, 288 k-points) and 1.7 h (80 atoms, 32 k-points, cell with vacuum) on 32 vCPUs.", "r²SCAN single point, out of memory, 2 runs (spin-polarised): 3 s (40 atoms, 288 k-points) and 7 s (80 atoms, 32 k-points, cell with vacuum) on 32 vCPUs (Intel Xeon).", "Together these used 1069 vCPU-hours.", "These runs were for 5 cuts of its faces together."]}}